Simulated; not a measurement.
{"formula": "Li2Ga2Te3Se", "space_group": "C2", "property": "band gap", "method": {"name": "HSE06, without phonons or spin–orbit coupling, but for the values that name the coupling", "program": "dft", "known_error": "In our tests on 150 semiconductors to which it gave 1 to 4 eV, HSE06 missed the measured gap by 0.3 eV on average, and was up to about 1 eV too narrow in ionic ones."}, "notes": ["The change that spin–orbit coupling makes to the gap is from HSE06 made self-consistent with it.", "In our tests on 16 gaps under 4 eV, HSE06 with the coupling was 0.2 eV narrower than measured on average, and it can be 1 eV narrower in an ionic crystal.", "Coordinates of k are in the reciprocal axes of the conventional cell."], "values": {"band_gap_eV": 2.65, "gap_type": "indirect", "valence_top_at": "Γ", "conduction_bottom_at": "zone-boundary point k = (0.5, 0.5, −0.5)", "least_direct_gap_eV": 2.7, "least_direct_gap_at": "Γ", "band_gap_with_spin_orbit_eV": 2.42, "least_direct_gap_with_spin_orbit_eV": 2.48}, "structure": {"cell": {"a": 12.929, "b": 6.269, "c": 6.158, "beta": 117.24}, "sites": [["Li", "4c", 0.1136, 0, 0.8467], ["Ga", "4c", 0.1227, 0.5284, 0.3822], ["Te", "2a", 0, 0.2904, 0], ["Te", "4c", 0.2494, 0.2726, 0.7417], ["Se", "2b", 0, 0.7437, 0.5]], "relaxed_in": "r²SCAN+rVV10", "starting_structure": "a calculated one from the Open Quantum Materials Database"}, "ground_state": {"method": "r²SCAN+rVV10", "program": "dft", "energy_above_hull_meV_per_atom": 6, "band_gap_eV": 2.17, "band_gap_with_spin_orbit_eV": 1.99, "magnetic_order": "none"}, "run_times": {"this_property": ["HSE06 single point with band energies, 2 runs (8 atoms): 12 s (50 k-points, bands at 8 k-points) and 13 s (16 k-points, bands at 2 k-points) on 16 vCPUs.", "HSE06+SOC single point with band energies (8 atoms, 16 k-points, bands at 2 k-points): 1.9 min on 16 vCPUs (Intel Xeon).", "Together these used 37 vCPU-minutes."]}}